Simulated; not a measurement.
{"formula": "C10H16ClN3O3", "space_group": "P-1", "property": "band gap", "method": {"name": "HSE06, without phonons or spin–orbit coupling, but for the values that name the coupling", "program": "dft", "known_error": ""}, "notes": ["Coordinates of k are in the reciprocal axes of the conventional cell."], "structure": {"cell": {"a": 7.218, "b": 9.093, "c": 9.534, "alpha": 109.63, "beta": 90.9, "gamma": 96.48}, "sites": [["C", "2i", 0.1136, 0.4033, 0.3219], ["C", "2i", 0.2093, 0.4971, 0.1145], ["C", "2i", 0.2218, 0.0555, 0.5983], ["C", "2i", 0.2405, 0.9469, 0.6705], ["C", "2i", 0.2569, 0.0186, 0.4475], ["C", "2i", 0.2898, 0.8017, 0.5916], ["C", "2i", 0.3058, 0.873, 0.3683], ["C", "2i", 0.3035, 0.4763, 0.4008], ["C", "2i", 0.3218, 0.7593, 0.4378], ["C", "2i", 0.3957, 0.566, 0.2007], ["H", "2i", -0.0073, 0.3205, 0.1075], ["H", "2i", 0.0114, 0.4866, 0.3552], ["H", "2i", 0.0647, 0.2963, 0.3448], ["H", "2i", 0.1107, 0.584, 0.1415], ["H", "2i", 0.2047, 0.266, 0.1223], ["H", "2i", 0.224, 0.4546, -0.0052], ["H", "2i", 0.2177, 0.9772, 0.7882], ["H", "2i", 0.244, 0.1028, 0.3916], ["H", "2i", 0.2928, 0.5054, 0.5202], ["H", "2i", 0.3057, 0.7221, 0.6522], ["H", "2i", 0.2941, 0.0058, 0.0766], ["H", "2i", 0.3264, 0.8468, 0.2507], ["H", "2i", 0.4033, 0.3907, 0.3662], ["H", "2i", 0.4517, 0.1455, 0.1122], ["H", "2i", 0.4566, 0.6644, 0.1689], ["H", "2i", 0.4936, 0.478, 0.1739], ["O", "2i", 0.1273, 0.2313, 0.8114], ["O", "2i", 0.1508, 0.3003, 0.6147], ["O", "2i", 0.3236, 0.1176, 0.1352], ["N", "2i", 0.1269, 0.3612, 0.1574], ["N", "2i", 0.1641, 0.2036, 0.6791], ["N", "2i", 0.3717, 0.6137, 0.3608], ["Cl", "2i", 0.2895, 0.7588, 0.9453]], "relaxed_in": "r²SCAN+rVV10", "starting_structure": "a measured one from the Crystallography Open Database"}, "values": {"band_gap_eV": 2.61, "gap_type": "direct", "valence_top_at": "zone-boundary point k = (0.5, −0.5, 0)", "conduction_bottom_at": "zone-boundary point k = (0.5, −0.5, 0)", "least_direct_gap_eV": 2.61, "band_gap_with_spin_orbit_eV": 2.61}, "ground_state": {"method": "r²SCAN+rVV10", "program": "dft", "energy_above_hull_meV_per_atom": 255, "band_gap_eV": 1.93, "magnetic_order": "none"}, "notes_on_the_results": {"notes": ["Spin–orbit coupling doesn't change the gap in r²SCAN on this structure, and so is taken not to change HSE06's.", "The remaining notes are on the crystal's structure and ground state.", "Its volume ends 6% smaller than in the measured structure from which it began. The calculation leaves out thermal and zero-point expansion."]}, "run_times": {"this_property": ["HSE06 single point with band energies (66 atoms, 24 k-points, bands at 4 k-points): 84 s on 32 vCPUs (Intel Xeon).", "r²SCAN single point, 2 runs (66 atoms): 6 s (24 k-points) and 27 s (72 k-points) on 16 vCPUs.", "r²SCAN single point with band energies, 2 runs (66 atoms, 24 k-points): 12 s (bands at 38 k-points) and 35 s (bands at 76 k-points) on 16 vCPUs.", "r²SCAN+SOC single point with band energies (66 atoms, 24 k-points, with a search for the band edges over many further k-points): 27 s on 16 vCPUs (AMD EPYC).", "Together these used 73 vCPU-minutes.", "Of these, the runs added for a study of the band edges with spin–orbit coupling (methods run: r²SCAN, r²SCAN+SOC) used 29 vCPU-minutes.", "A calculation may also rest on runs that weren't added for it."]}}